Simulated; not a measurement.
{"formula": "Sb2Se3", "space_group": "Pnma", "property": "band gap", "method": {"name": "HSE06, without phonons or spin–orbit coupling, but for the values that name the coupling", "program": "dft", "known_error": "In our tests on 150 semiconductors to which it gave 1 to 4 eV, HSE06 missed the measured gap by 0.3 eV on average, and was up to about 1 eV too narrow in ionic ones."}, "notes": ["HSE06's band edges were sought on its k-mesh, at points where the ground state's bands lie at or near their edges, and where its own levels pointed to a narrower gap. So a place that symmetry doesn't fix is usually taken from those bands, and is only rough.", "The change that spin–orbit coupling makes to the gap is from HSE06 made self-consistent with it.", "In our tests on 16 gaps under 4 eV, HSE06 with the coupling was 0.2 eV narrower than measured on average, and it can be 1 eV narrower in an ionic crystal.", "Coordinates of k are in the reciprocal axes of the conventional cell."], "structure": {"cell": {"a": 12.011, "b": 3.989, "c": 11.603}, "sites": [["Sb", "4c", 0.0302, 0.25, 0.1709], ["Sb", "4c", 0.3552, 0.25, 0.9615], ["Se", "4c", 0.0531, 0.25, 0.6287], ["Se", "4c", 0.2104, 0.25, 0.306], ["Se", "4c", 0.3721, 0.25, 0.5542]], "relaxed_in": "r²SCAN+rVV10", "starting_structure": "a measured one from the Crystallography Open Database"}, "values": {"band_gap_eV": 1.41, "gap_type": "indirect", "valence_top_at": "near k = (0, 0, 0.18)", "conduction_bottom_at": "near k = (0, 0, 0.33)", "least_direct_gap_eV": 1.44, "least_direct_gap_at": "near k = (0, 0, 0.22)", "band_gap_with_spin_orbit_eV": 1.31, "gap_type_with_spin_orbit": "indirect, but nearly direct", "least_direct_gap_with_spin_orbit_eV": 1.33}, "measured": ["The measured least direct gap is 1.17 eV, at room temperature, on a polycrystalline film (quoted by Chen et al., Frontiers of Optoelectronics, 2017).", "A measured gap includes the effects of vibrations and of spin–orbit coupling, which usually narrow it, and an optical one is lower again by the exciton's binding. Where the gap is indirect, a value that isn't said to be direct or indirect may be the lowest direct gap.", "Measured: band gap 1.29 eV (orthorhombic, (Sb4Se6)n ribbons along c, single crystal, 300 K, optical absorption).", "Measured: band gap 1.2 eV (orthorhombic).", "Measured: band gap 1.2 eV (orthorhombic, 0 K, approximate).", "Measured: smallest direct gap 1.22 eV.", "Measured: smallest direct gap 1.17 eV (orthorhombic, 298 K)."], "ground_state": {"method": "r²SCAN+rVV10", "program": "dft", "energy_above_hull_meV_per_atom": 0, "band_gap_eV": 1.11, "band_gap_with_spin_orbit_eV": 1.03, "magnetic_order": "none"}, "notes_on_the_results": {"notes": ["At their nearest, the two edges' k-points lie 0.08 Å⁻¹ apart."]}, "run_times": {"this_property": ["HSE06 single point with band energies (20 atoms, 32 k-points, bands at 4 k-points): 59 s on 32 vCPUs (AMD EPYC).", "HSE06 single point with band energies (20 atoms, 6 k-points, bands at 3 k-points): 22 s on 16 vCPUs (AMD EPYC).", "HSE06+SOC single point with band energies (20 atoms, 6 k-points, bands at 3 k-points): 1.9 min on 32 vCPUs (AMD EPYC).", "Together these used 99 vCPU-minutes."]}}